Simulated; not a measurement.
{"formula": "CrTiWO6", "space_group": "P4_2nm", "property": "magnetic ground state among collinear orders", "method": {"name": "r²SCAN+U (U = 1 eV on Cr, 1.4 eV on Ti and 3 eV on W)", "program": "dft", "known_error": "On oxides and halides with a U in our tests, it told rightly whether a magnet has a net moment or is an antiferromagnet in 158 of 184, missed measured ordered moments by 0.3 μB on average, and gave an order to 10 of 11 that really have none. Its competing phases and elements may have used one too. Put on one zero, their energies agreed within 0.13 meV per atom in nine of ten, but about one magnetic run in fifty ended in another state."}, "notes": ["The moments are spins alone, and a site's is that within a sphere whose radius is about 0.4 of its atom's shortest bond. That holds only a third to three quarters of a 4d or 5d ion's spin.", "The values with spin–orbit coupling rest on a further run, with no atom moved and the spins started along c. All the others leave it out.", "The gap in r²SCAN+U may be too narrow, but a U on Mo or W can also open a gap in a crystal that is really a metal.", "The magnetic orders were compared without spin–orbit coupling, which is strong on W, and can change which is lowest."], "caution": "Some of these results are doubtful; see the notes after them.", "values": {"magnetic_order": "ferromagnetic", "kind_of_order_is_decided_in_this_method": true, "net_moment_μB_per_formula_unit": 4.0, "magnetisation_T": 0.49, "site_moments_μB": {"Cr": 2.45, "Ti": 0.07, "W": 0.47}, "with_spin_orbit": {"sizes_of_spin_moments_μB": {"Cr": 2.45, "W": 0.46}, "net_spin_moment_μB_per_formula_unit": 3.98}, "without_it_on_the_same_k_points": {"sizes_of_spin_moments_μB": {"Cr": 2.45, "W": 0.47}, "net_spin_moment_μB_per_formula_unit": 4.0}, "list_of_orders": [{"order": "parallel spins", "energy_meV_per_magnetic_atom": 0}, {"order": "spins opposed in half of the Cr–W pairs at 3.04 Å, none at 3.57 Å and none of the Cr–Cr pairs at 4.57 Å", "energy_meV_per_magnetic_atom": 5.2}, {"order": "spins opposed in none of the Cr–W pairs at 3.04 Å, 1/4 at 3.57 Å and 1/4 of the Cr–Cr pairs at 4.57 Å", "energy_meV_per_magnetic_atom": 5.6}, {"order": "spins opposed in all of the Cr–W pairs at 3.04 Å, none at 3.57 Å and none of the Cr–Cr pairs at 4.57 Å", "energy_meV_per_magnetic_atom": 10.6}, {"order": "Cr opposed to W (spins opposed in all of the Cr–W pairs at 3.04 Å, all at 3.57 Å and none of the Cr–Cr pairs at 4.57 Å)", "energy_meV_per_magnetic_atom": 42}]}, "structure": {"cell": {"a": 4.573, "c": 9.117}, "sites": [["Cr", "2a", 0, 0, 0], ["Ti", "2a", 0, 0, 0.3384], ["W", "2a", 0, 0, 0.6665], ["O", "4c", 0.196, 0.196, 0.4956], ["O", "4c", 0.1961, 0.1961, 0.833], ["O", "4c", 0.2016, 0.2016, 0.167]], "relaxed_in": "r²SCAN+U (U = 1 eV on Cr, 1.4 eV on Ti and 3 eV on W)", "starting_structure": "a calculated one from the Alexandria database"}, "ground_state": {"method": "r²SCAN+U", "program": "dft", "energy_above_hull_meV_per_atom": 6}, "notes_on_the_results": {"notes": ["By their coarse meshes of k-points, the list's energies can be several meV off.", "This is the lowest state found from 17 collinear starts. The list's distances and energies, per Cr or W atom, are from rougher runs with fewer k-points, on the structure relaxed from parallel spins. With the two compared states relaxed and with the full k-points, the best other state of short period lies 8.0 meV per Cr or W atom higher. An order that turns over less often, as with two layers up and two down, lies closer to parallel spins, at +4.0 meV per Cr or W atom with the full k-points, but isn't counted as the best other state. At least one more order whose period is longer than the shortest in its direction lies closer too, and isn't counted either. The list leaves out further states, from +6.8 up.", "The electrons with a U may settle in several states, and this is the lowest that a search found in this cell."]}}